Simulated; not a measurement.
{"material": "A free film of rock salt (Fm-3m) MgO with (100) faces, 8 layers of cations thick, with its lattice free, bare", "series": ["A free film of rock salt (Fm-3m) MgO with (100) faces, 8 layers of cations thick, bare. What changes is the strain."], "method": "Plane-wave PAW DFT in VASP 6.6.1, with static nuclei and a 600 eV cutoff, on a neutral periodic film of Mg8O8 with 14 Å of vacuum and a dipole correction. It was cut from the crystal's r²SCAN+rVV10 structure (indexed on a cell of 4.187, 4.187 and 4.187 Å at 90.0°, 90.0° and 90.0°), with a face of 2.961 × 2.961 Å at 90.0°. Energies are on a 3×5 k-mesh that is shifted off Γ. Levels are on a 6×6 one with Γ, which can miss a band's edge, and so are HSE06's energies, as differences from r²SCAN+rVV10's. One-shot HSE06 is HSE06's energy and levels on r²SCAN+rVV10's orbitals, without self-consistency. There is no vibrational energy, substrate or electrode. It began as the film that was found at that lattice with the help of the learned potential PET-MAD, whose search is in its own record, and r²SCAN+rVV10 then relaxed its atoms and its face's cell, with steps from PET-MAD. Areas are those before that, and its bonds are compared with the crystal's with that strain undone. Every atom was free, with no symmetry. The other functionals' values are single points on that structure and on its crystal's. By our own marks, a film keeps its phase if at most a twentieth of its middle layers' bonds break, as few are new, and as vectors they lie within 0.35 Å of the crystal's on average. A bond that moves by over 1.2 Å counts as broken.", "known_errors": ["r²SCAN+rVV10's bare surface energies, as means over Wulff shapes, against 17 measured on oxides, nearly all by calorimetry on powders: 28% off on average (our mark is 25%), and 7 are too large in size; the changes between them are 79% off (mark 50%), and 37 of 49 go the right way. This missed our marks. The measurements disagree too: monoclinic ZrO2 has 3.45 J/m² by its heat of solution (Radha et al., 2009), and 1.93 by that of adsorbing water (Drazin and Castro, 2015).", "r²SCAN+rVV10's shifts of the outer atoms, against 18 from diffraction on TiO2, Al2O3, MgO and ZnO: 64% off on average (our mark is 40%), and 12 are too large in size; 16 of 18 have the right sign. This missed our marks.", "The crystals' ionisation energies in HSE06, one-shot or self-consistent, against 9 from photoemission on oxides and GaN: 7% off on average (our mark is 10%), and 3 are too large in size; the changes between them are 71% off (mark 50%), and 24 of 27 go the right way. This missed our marks.", "A search with twice the effort, from another seed, found a lower form, by over 0.02 J/m², in 0 of 40 bare films that keep their phase. The largest gain was 0.00 J/m², or 0% of their mean surface energy.", "The records give the forms so found, but a film with no such start may have missed as much.", "In PBEsol, Quantum ESPRESSO's energies for each area differ from VASP's by 1.1% on average, in 82 of our bare films.", "On average over the 12 of our bare MgO films that had both, one-shot HSE06 differs from self-consistent HSE06 by 0.3% in the energy for each area, +0.18 eV (+3.1%) in the ionisation energy and +0.05 eV (+1.3%) in the gap."], "thickness_at_the_crystal's_density_nm": 1.67, "r²SCAN+rVV10_phase": "Of the 36 bonds that its middle has as cut, it has broken 0, and it has made 0 new. As vectors they lie 0.01 Å from the crystal's. The coordination there is 6.0. So it keeps its phase.", "energies": {"about": "The film's energy over that of its crystal, for the area of its two faces, so it's their mean.", "surface_energy_J_per_m2": {"r²SCAN+rVV10": 1.246, "r²SCAN": 1.071, "PBEsol": 0.999, "LDA": 1.117, "one-shot HSE06": 0.96, "spread_as_percent_of_the_main_value": 23}, "the_compound's_usual_phase": "rock salt (Fm-3m)", "the_film's_energy_over_that_phase's_crystal_meV_per_cation": {"r²SCAN+rVV10": 170.4, "r²SCAN": 146.5, "PBEsol": 136.7, "LDA": 152.8, "one-shot HSE06": 131.3}}, "r²SCAN+rVV10_stress": {"principal_strains_percent": [-1.03, -1.04], "energy_gained_by_freeing_the_lattice_meV_per_cation": 5.1}, "levels_eV": {"the_top's_vacuum_over_the_bottom's": {"r²SCAN+rVV10": 0.0, "r²SCAN": 0.0, "PBEsol": 0.0, "LDA": 0.0}, "about_the_edges": "Against the vacuum beside each face. The film's own edges are its last filled and first empty levels, wherever in the film they lie. The crystal's edges are those of the bulk, placed by the mean potential at the middle layers' cations, so they leave out surface states and confinement.", "the_film's_own_edges": {"r²SCAN+rVV10": {"top": {"ionisation_energy": 5.47, "electron_affinity": 1.16}, "bottom": {"ionisation_energy": 5.47, "electron_affinity": 1.16}, "gap": 4.32}, "one-shot HSE06": {"top": {"ionisation_energy": 6.26, "electron_affinity": 1.11}, "bottom": {"ionisation_energy": 6.26, "electron_affinity": 1.11}, "gap": 5.15}}, "the_crystal's_edges": {"r²SCAN+rVV10": {"top": {"ionisation_energy": 5.39, "electron_affinity": -0.35}, "bottom": {"ionisation_energy": 5.39, "electron_affinity": -0.35}, "gap": 5.75}, "one-shot HSE06": {"top": {"ionisation_energy": 6.18, "electron_affinity": -0.42}, "bottom": {"ionisation_energy": 6.18, "electron_affinity": -0.42}, "gap": 6.6}}}, "r²SCAN+rVV10_structure": {"about": "Coordinations are Hoppe's effective ones, with their weighted bond lengths. An anion's charge is Bader's, with its hydrogens'. A face's anions are those down to 1.2 Å under its outer layer of cations.", "space_group_within_0.05_A": "P4/nmm", "its_cut_leaves_two_like_faces": true, "the_crystal": {"coordination": 6.0, "bond_A": 2.093, "bader_charge_e": 1.67, "anions": ["1 O on 6 cations at 2.09 Å, -1.67 e"]}, "layers_of_cations_from_the_top": {"coordination": [5.0, 6.0, 6.0, 6.0, 6.0, 6.0, 6.0, 5.0], "bond_A": [2.076, 2.086, 2.082, 2.082, 2.082, 2.082, 2.086, 2.076], "bader_charge_e": [1.68, 1.66, 1.67, 1.67, 1.67, 1.67, 1.66, 1.68]}, "spacings_between_them_A": [2.086, 2.11, 2.104, 2.106, 2.104, 2.11, 2.086], "their_changes_from_the_crystal's_percent": [-0.4, 0.8, 0.5, 0.6, 0.5, 0.8, -0.4], "each_face's_anions_and_any_foreign_ones_inside": {"top": ["1 O on 5 cations at 2.08 Å, -1.67 e"], "bottom": ["1 O on 5 cations at 2.08 Å, -1.67 e"]}, "cell_A": [[2.93, 0.0, 0.0], [0.0, 2.93, 0.0], [0.0, 0.0, 28.8]], "fractional_positions": {"O": "0.5034 0.5008 0.7568; 0.0033 0.0008 0.6827; 0.5032 0.5008 0.6097; 0.0032 0.0009 0.5365; 0.5031 0.5010 0.4635; 0.0031 0.0011 0.3903; 0.5031 0.5011 0.3173; 0.0031 0.0012 0.2432", "Mg": "0.0033 0.0008 0.7553; 0.5032 0.5008 0.6829; 0.0032 0.0008 0.6096; 0.5031 0.5009 0.5366; 0.0030 0.0010 0.4634; 0.5030 0.5011 0.3904; 0.0030 0.0011 0.3171; 0.5031 0.5012 0.2447"}}, "run_times": ["a crystal's r²SCAN+rVV10 relaxation in VASP, with steps from PET-MAD (2 atoms): 89 s on 8 vCPUs (AMD EPYC).", "a search of the faces with the learned potential PET-MAD, 2 runs (16 atoms): 85 to 130 s each on 16 vCPUs (AMD EPYC).", "a film's r²SCAN+rVV10 relaxation in VASP, with steps from PET-MAD, 2 runs (16 atoms): 178 to 374 s each on 16 vCPUs (AMD EPYC).", "a film's single points in VASP, in r²SCAN+rVV10, r²SCAN, PBEsol and the LDA, with Bader's charges by critic2 (16 atoms): 241 s on 16 vCPUs (Intel Xeon).", "a film's one-shot HSE06 single point in VASP, after one in r²SCAN+rVV10 (16 atoms): 146 s on 16 vCPUs (AMD EPYC).", "a crystal's single points in VASP, in r²SCAN+rVV10, r²SCAN, PBEsol and the LDA, with Bader's charges by critic2, 2 runs (2 atoms): 55 to 153 s each on 8 vCPUs (AMD EPYC).", "a crystal's one-shot HSE06 single point in VASP, after one in r²SCAN+rVV10, 2 runs (2 atoms): 62 to 71 s each on 8 vCPUs (AMD EPYC)."]}